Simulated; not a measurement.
{"series": "Wet etching by H₃PO₄, with 3 further water molecules: Si–OSi(OH)₃, with OH or CH₃ on the centre", "what_changes": "the number of CH₃ groups on the centre", "about": "These values are gathered from the members' own records, and the series may have further members that aren't given here. A pair of members is compared in the methods that have both. The methods disagree on it if two put it in opposite orders, each by more than any stated margin, and it's otherwise too close to tell if one is within that margin. Signs are counted likewise. A percentage is null where the mean size is within the margin. Agreement between methods doesn't show that they're right.", "quantities": [{"quantity": "the free-energy barrier at 25 °C, in kJ/mol, as the largest rise from the separate reactants, their complex or an intermediate", "methods_and_checks": ["Each cluster is a free molecule, whose name gives the bond that breaks after a dash, or as atoms 1 and 2 of its SMILES, and one step's rate isn't a film's etch rate. The functionals' values are def2-TZVPD single points by PySCF 2.15.1, in SMD water unless another continuum is named, on B3LYP-D4's structures, which a learned potential proposed, and with B3LYP-D4's vibrations. Any CCSD(T) is Psi4 1.11's DLPNO, with MP2's correction to the basis limit and ωB97M-V's solvation. The separate reactants are the cluster alone, and the etchant with its waters, each at 1 mol/L but for water, which is pure. Every method's barrier is along the path whose top is the lowest found by ωB97M-V, though it may start from a minimum beside that path, and every method's highest free energy is on that same path, which needn't be the lowest by the other methods. These calculations missed their check against measurements. ωB97M-V's barriers are 13 kJ/mol (17%) off on average for molecules in water, and order 49 of 53 clearly different pairs rightly, but its differences are about as far off as the measured ones are large. Against films' etch rates it's 27 kJ/mol (30%) off for Si, Ge and their compounds, and 44 (54%) too low for metals' oxides. It orders only 24 of 35 clear pairs of films rightly, and wrongly makes nitride faster than silica in dilute HF, and Ge slower than Si in H₂O₂."], "members": [{"member": "Si(OH)₃–OSi(OH)₃", "note": "Associative.", "ωB97M-V": 74.7, "PBE0-D3(BJ)": 79.2, "r²SCAN-D4": 76.6, "LC-ωPBE-D3(BJ)": 73.6, "ωB97M-V in C-PCM": 72.4}, {"member": "Si(CH₃)(OH)₂–OSi(OH)₃", "note": "Associative.", "ωB97M-V": 85.0, "PBE0-D3(BJ)": 81.5, "r²SCAN-D4": 75.1, "LC-ωPBE-D3(BJ)": 84.0, "ωB97M-V in C-PCM": 89.0}, {"member": "Si(CH₃)₂(OH)–OSi(OH)₃", "note": "Direct. Its record lists a doubt.", "ωB97M-V": 94.6, "PBE0-D3(BJ)": 97.2, "r²SCAN-D4": 94.9, "LC-ωPBE-D3(BJ)": 93.8, "ωB97M-V in C-PCM": 95.6}, {"member": "Si(CH₃)₃–OSi(OH)₃", "note": "Direct.", "ωB97M-V": 102.8, "PBE0-D3(BJ)": 107.2, "r²SCAN-D4": 102.5, "LC-ωPBE-D3(BJ)": 106.0, "ωB97M-V in C-PCM": 108.1}], "agreement": {"margin": 4.0, "all methods": {"on_each_member's_sign": {"agree": 4, "disagree": 0}, "on_each_pair's_order": {"agree": 5, "disagree": 0, "too_close_to_tell": 1}}, "PBE0-D3(BJ) against ωB97M-V": {"on_each_member's_sign": {"agree": 4, "disagree": 0}, "on_each_pair's_order": {"agree": 5, "disagree": 0, "too_close_to_tell": 1}, "mean_difference": 2.0, "mean_absolute_difference_as_percent_of_the_mean_size": 4.2, "mean_absolute_difference_in_changes_between_members_as_percent_of_their_mean_size": 27.5}, "r²SCAN-D4 against ωB97M-V": {"on_each_member's_sign": {"agree": 4, "disagree": 0}, "on_each_pair's_order": {"agree": 5, "disagree": 0, "too_close_to_tell": 1}, "mean_difference": -2.0, "mean_absolute_difference_as_percent_of_the_mean_size": 3.5, "mean_absolute_difference_in_changes_between_members_as_percent_of_their_mean_size": 38.3}, "LC-ωPBE-D3(BJ) against ωB97M-V": {"on_each_member's_sign": {"agree": 4, "disagree": 0}, "on_each_pair's_order": {"agree": 6, "disagree": 0}, "mean_difference": 0.075, "mean_absolute_difference_as_percent_of_the_mean_size": 1.7, "mean_absolute_difference_in_changes_between_members_as_percent_of_their_mean_size": 14.0}, "ωB97M-V in C-PCM against ωB97M-V": {"on_each_member's_sign": {"agree": 4, "disagree": 0}, "on_each_pair's_order": {"agree": 6, "disagree": 0}, "mean_difference": 2.0, "mean_absolute_difference_as_percent_of_the_mean_size": 3.5, "mean_absolute_difference_in_changes_between_members_as_percent_of_their_mean_size": 27.5}}}, {"quantity": "the path's highest free energy above the separate reactants at 25 °C, in kJ/mol", "methods_and_checks": ["Each cluster is a free molecule, whose name gives the bond that breaks after a dash, or as atoms 1 and 2 of its SMILES, and one step's rate isn't a film's etch rate. The functionals' values are def2-TZVPD single points by PySCF 2.15.1, in SMD water unless another continuum is named, on B3LYP-D4's structures, which a learned potential proposed, and with B3LYP-D4's vibrations. Any CCSD(T) is Psi4 1.11's DLPNO, with MP2's correction to the basis limit and ωB97M-V's solvation. The separate reactants are the cluster alone, and the etchant with its waters, each at 1 mol/L but for water, which is pure. Every method's barrier is along the path whose top is the lowest found by ωB97M-V, though it may start from a minimum beside that path, and every method's highest free energy is on that same path, which needn't be the lowest by the other methods. These calculations missed their check against measurements. ωB97M-V's barriers are 13 kJ/mol (17%) off on average for molecules in water, and order 49 of 53 clearly different pairs rightly, but its differences are about as far off as the measured ones are large. Against films' etch rates it's 27 kJ/mol (30%) off for Si, Ge and their compounds, and 44 (54%) too low for metals' oxides. It orders only 24 of 35 clear pairs of films rightly, and wrongly makes nitride faster than silica in dilute HF, and Ge slower than Si in H₂O₂."], "members": [{"member": "Si(OH)₃–OSi(OH)₃", "ωB97M-V": 74.7, "PBE0-D3(BJ)": 72.1, "r²SCAN-D4": 67.2, "LC-ωPBE-D3(BJ)": 73.6, "ωB97M-V in C-PCM": 69.2}, {"member": "Si(CH₃)(OH)₂–OSi(OH)₃", "ωB97M-V": 85.0, "PBE0-D3(BJ)": 81.5, "r²SCAN-D4": 75.1, "LC-ωPBE-D3(BJ)": 84.0, "ωB97M-V in C-PCM": 89.0}, {"member": "Si(CH₃)₂(OH)–OSi(OH)₃", "ωB97M-V": 94.6, "PBE0-D3(BJ)": 93.4, "r²SCAN-D4": 89.8, "LC-ωPBE-D3(BJ)": 93.8, "ωB97M-V in C-PCM": 95.6}, {"member": "Si(CH₃)₃–OSi(OH)₃", "ωB97M-V": 102.8, "PBE0-D3(BJ)": 107.2, "r²SCAN-D4": 102.5, "LC-ωPBE-D3(BJ)": 106.0, "ωB97M-V in C-PCM": 108.1}], "agreement": {"margin": 4.0, "all methods": {"on_each_member's_sign": {"agree": 4, "disagree": 0}, "on_each_pair's_order": {"agree": 6, "disagree": 0}}, "PBE0-D3(BJ) against ωB97M-V": {"on_each_member's_sign": {"agree": 4, "disagree": 0}, "on_each_pair's_order": {"agree": 6, "disagree": 0}, "mean_difference": -0.725, "mean_absolute_difference_as_percent_of_the_mean_size": 3.3, "mean_absolute_difference_in_changes_between_members_as_percent_of_their_mean_size": 26.7}, "r²SCAN-D4 against ωB97M-V": {"on_each_member's_sign": {"agree": 4, "disagree": 0}, "on_each_pair's_order": {"agree": 6, "disagree": 0}, "mean_difference": -5.62, "mean_absolute_difference_as_percent_of_the_mean_size": 6.3, "mean_absolute_difference_in_changes_between_members_as_percent_of_their_mean_size": 33.5}, "LC-ωPBE-D3(BJ) against ωB97M-V": {"on_each_member's_sign": {"agree": 4, "disagree": 0}, "on_each_pair's_order": {"agree": 6, "disagree": 0}, "mean_difference": 0.075, "mean_absolute_difference_as_percent_of_the_mean_size": 1.7, "mean_absolute_difference_in_changes_between_members_as_percent_of_their_mean_size": 14.0}, "ωB97M-V in C-PCM against ωB97M-V": {"on_each_member's_sign": {"agree": 4, "disagree": 0}, "on_each_pair's_order": {"agree": 6, "disagree": 0}, "mean_difference": 1.2, "mean_absolute_difference_as_percent_of_the_mean_size": 4.4, "mean_absolute_difference_in_changes_between_members_as_percent_of_their_mean_size": 37.7}}}, {"quantity": "the free energy of the whole reaction with the neutral reagent, between separate molecules with no explicit water at 25 °C, in kJ/mol", "methods_and_checks": ["Each cluster is a free molecule, whose name gives the bond that breaks after a dash, or as atoms 1 and 2 of its SMILES, and one step's rate isn't a film's etch rate. The functionals' values are def2-TZVPD single points by PySCF 2.15.1, in SMD water unless another continuum is named, on B3LYP-D4's structures, which a learned potential proposed, and with B3LYP-D4's vibrations. Any CCSD(T) is Psi4 1.11's DLPNO, with MP2's correction to the basis limit and ωB97M-V's solvation. The separate reactants are the cluster alone, and the etchant with its waters, each at 1 mol/L but for water, which is pure.", "Against eight measured equilibria, ωB97M-V's net reactions are 28 kJ/mol (109%) too favourable for the four in which HF replaces a borate's OH, and 6 (47%) off on average for the rest."], "members": [{"member": "Si(OH)₃–OSi(OH)₃", "ωB97M-V": 7.5, "PBE0-D3(BJ)": 7.2, "r²SCAN-D4": 7.6, "LC-ωPBE-D3(BJ)": 7.4, "CCSD(T)": 7.5, "ωB97M-V in C-PCM": 6.6}, {"member": "Si(CH₃)(OH)₂–OSi(OH)₃", "ωB97M-V": 4.6, "PBE0-D3(BJ)": 4.4, "r²SCAN-D4": 5.0, "LC-ωPBE-D3(BJ)": 4.0, "CCSD(T)": 4.7, "ωB97M-V in C-PCM": 4.9}, {"member": "Si(CH₃)₂(OH)–OSi(OH)₃", "ωB97M-V": 1.5, "PBE0-D3(BJ)": 0.1, "r²SCAN-D4": 1.4, "LC-ωPBE-D3(BJ)": 1.0, "CCSD(T)": 1.8, "ωB97M-V in C-PCM": 0.8}, {"member": "Si(CH₃)₃–OSi(OH)₃", "ωB97M-V": -4.2, "PBE0-D3(BJ)": -4.5, "r²SCAN-D4": -3.4, "LC-ωPBE-D3(BJ)": -5.2, "CCSD(T)": -4.0, "ωB97M-V in C-PCM": -1.3}], "agreement": {"margin": 4.0, "all methods": {"on_each_member's_sign": {"agree": 1, "disagree": 0, "too_close_to_tell": 3}, "on_each_pair's_order": {"agree": 3, "disagree": 0, "too_close_to_tell": 3}}, "PBE0-D3(BJ) against ωB97M-V": {"on_each_member's_sign": {"agree": 3, "disagree": 0, "too_close_to_tell": 1}, "on_each_pair's_order": {"agree": 4, "disagree": 0, "too_close_to_tell": 2}, "mean_difference": -0.55, "mean_absolute_difference_as_percent_of_the_mean_size": 12.4, "mean_absolute_difference_in_changes_between_members_as_percent_of_their_mean_size": 9.4}, "r²SCAN-D4 against ωB97M-V": {"on_each_member's_sign": {"agree": 2, "disagree": 0, "too_close_to_tell": 2}, "on_each_pair's_order": {"agree": 4, "disagree": 0, "too_close_to_tell": 2}, "mean_difference": 0.3, "mean_absolute_difference_as_percent_of_the_mean_size": 7.9, "mean_absolute_difference_in_changes_between_members_as_percent_of_their_mean_size": 7.9}, "LC-ωPBE-D3(BJ) against ωB97M-V": {"on_each_member's_sign": {"agree": 2, "disagree": 0, "too_close_to_tell": 2}, "on_each_pair's_order": {"agree": 4, "disagree": 0, "too_close_to_tell": 2}, "mean_difference": -0.55, "mean_absolute_difference_as_percent_of_the_mean_size": 12.4, "mean_absolute_difference_in_changes_between_members_as_percent_of_their_mean_size": 7.3}, "CCSD(T) against ωB97M-V": {"on_each_member's_sign": {"agree": 2, "disagree": 0, "too_close_to_tell": 2}, "on_each_pair's_order": {"agree": 4, "disagree": 0, "too_close_to_tell": 2}, "mean_difference": 0.15, "mean_absolute_difference_as_percent_of_the_mean_size": 3.4, "mean_absolute_difference_in_changes_between_members_as_percent_of_their_mean_size": 2.6}, "ωB97M-V in C-PCM against ωB97M-V": {"on_each_member's_sign": {"agree": 2, "disagree": 0, "too_close_to_tell": 2}, "on_each_pair's_order": {"agree": 3, "disagree": 0, "too_close_to_tell": 3}, "mean_difference": 0.4, "mean_absolute_difference_as_percent_of_the_mean_size": 27.0, "mean_absolute_difference_in_changes_between_members_as_percent_of_their_mean_size": 32.5}}}]}